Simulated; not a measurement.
{"formula": "ZrRhBi", "space_group": "F-43m", "property": "Seebeck coefficient against doping and temperature", "of": {"carriers": "electrons"}, "method": {"name": "Boltzmann equation at a constant relaxation time, on HSE06's bands with spin–orbit coupling, as our own script fitted them to its levels and r²SCAN's", "program": "The DFT code and BoltzTraP2 26.3.1", "known_error": "In our only tests with gaps over 1 eV in r²SCAN, on three oxides and TiCoSb, whose gaps reach 2.2 eV, it fell short of all 14 measured coefficients, typically by a third."}, "notes": ["BoltzTraP2 interpolated the bands from 177 k-points that symmetry leaves distinct, and misses further points near the edges by about 1 meV.", "In an intermetallic compound of a transition metal, HSE06 can make the gap far too wide.", "Each mass is that of one parabolic band with as many electrons and the same conductivity or Seebeck coefficient. Those are of the electrons alone, and count the undoped crystal's own among them.", "While one sign of carrier conducts, the coefficient depends on how the relaxation time changes with energy, and not on its length. The second set of values has scattering in proportion to the density of states, which in doped crystals missed measurements by more, nearly always falling short, and sometimes had the wrong sign.", "Doping only moves the Fermi level in the static crystal's bands, which is crude at 10²¹ per cm³. Phonon drag and polarons are left out, and whether the crystal can be so doped or so heated isn't calculated."], "caution": "Some of these results are doubtful; see the notes after them.", "values": {"net_doping_per_cm3": [1e+18, 1e+19, 1e+20, 1e+21], "seebeck_coefficient_microvolt_per_K": {"300 K": [-665, -467, -270, -94], "600 K": [-743, -545, -347, -156], "900 K": [-749, -588, -390, -196]}, "seebeck_coefficient_with_scattering_by_density_of_states_microvolt_per_K": {"300 K": [-636, -438, -243, -74], "600 K": [-710, -511, -314, -127], "900 K": [-607, -550, -353, -160]}, "conductivity_over_relaxation_time_1e18_per_ohm_m_s": {"300 K": [0.02, 0.2, 2.0, 24], "600 K": [0.023, 0.23, 2.3, 25], "900 K": [0.025, 0.24, 2.4, 25]}, "undoped_seebeck_coefficient_microvolt_per_K": {"600 K": 326, "900 K": 153}, "undoped_seebeck_coefficient_with_scattering_by_density_of_states_microvolt_per_K": {"600 K": 890, "900 K": 561}, "undoped_conductivity_over_relaxation_time_1e18_per_ohm_m_s": {"600 K": 7.1e-05, "900 K": 0.0073}, "undoped_carriers_of_each_sign_per_cm3": {"600 K": 1100000000000000.0, "900 K": 1.1e+17}, "fermi_level_above_the_conduction_band_bottom_eV": {"300 K": [-0.14, -0.08, -0.01, 0.1], "600 K": [-0.32, -0.2, -0.08, 0.09], "900 K": [-0.52, -0.34, -0.16, 0.06]}, "conductivity_mass_in_electron_masses": {"300 K": [1.4, 1.4, 1.4, 1.2], "600 K": [1.2, 1.2, 1.2, 1.1], "900 K": [1.2, 1.2, 1.2, 1.1]}, "seebeck_mass_in_electron_masses": {"300 K": [3.8, 3.8, 3.7, 3.4], "600 K": [3.5, 3.5, 3.4, 3.2], "900 K": [3.2, 3.2, 3.2, 3.1]}, "highest_power_factor_over_relaxation_time_1e10_W_per_m_K2_s": {"300 K": 22, "600 K": 62, "900 K": 98}, "doping_at_that_power_factor_per_cm3": {"300 K": 6e+20, "600 K": 1e+21, "900 K": 1e+21}, "seebeck_coefficient_at_that_power_factor_microvolt_per_K": {"300 K": -127, "600 K": -156, "900 K": -196}, "gap_of_these_bands_eV": 1.25}, "structure": {"cell": {"a": 6.406}, "sites": [["Zr", "4a", 0, 0, 0], ["Rh", "4c", 0.25, 0.25, 0.25], ["Bi", "4b", 0.5, 0.5, 0.5]], "relaxed_in": "r²SCAN", "starting_structure": "a calculated one, made by putting other elements into a structure from the Materials Project or the Crystallography Open Database and relaxing it with the learned potential PET-OMat"}, "ground_state": {"method": "r²SCAN", "program": "dft", "energy_above_hull_meV_per_atom": 0, "magnetic_order": "none"}, "notes_on_the_results": {"notes": ["The bands are r²SCAN's, corrected by a fit to HSE06's own levels at 58 k-points. Near the edges the fit misses a point that is left out of it by about 4 meV, on average.", "The bands have a gap of 1.25 eV, against a gap of 1.07 eV in r²SCAN with spin–orbit coupling.", "Within 0.3 eV of their bottom, the conduction bands have minima at X (3 valleys). Valleys with a barrier of under 15 meV between them count as one.", "The undoped crystal's own electrons and holes change the coefficient by 10 μV/K or more up to 10¹⁸ per cm³ at 900 K, and the second set's often at heavier doping and lower temperature too. Those values hang on the gap, and on giving electrons and holes the same relaxation time.", "The undoped values hang on the gap, and the coefficient above all on the assumption that electrons and holes have the same relaxation time. At 600 K they hold only for a perfect crystal, since a real one's defects can outnumber so few carriers. At 600 K the coefficient can be tens of μV/K off, since the sums count no state over 18 kT from the Fermi level. At 300 K the gap is too wide for the sums to give them.", "The highest power factor is sought among the dopings of 10¹⁷ to 10²¹ per cm³ that give the coefficient the carriers' own sign, and leave the Fermi level within 0.5 eV of the gap. At 600 and 900 K it is still rising at one of those limits.", "The remaining notes are on the crystal's structure and ground state.", "Spin–orbit coupling narrows the gap in r²SCAN little, if at all. In our tests on such compounds of Pb, Bi or Po, that gap was typically 20 to 30% narrower than HSE06's, which may itself be too wide."]}, "run_times": {"this_property": ["r²SCAN+SOC single point with band energies, 6 runs (3 atoms, 5×5×5 k-mesh): from 7 s (bands at 5 k-points) to 24 s (bands at 57 k-points) on 4 vCPUs, summing to 73 s.", "Gaussian-process model of a hybrid's correction to the bands, 3 runs: 2 s each on 4 vCPUs (AMD EPYC), summing to 6 s.", "HSE06+SOC single point with band energies, 2 runs (3 atoms, 5×5×5 k-mesh, light settings): 42 s (bands at 28 k-points) and 46 s (bands at 20 k-points) on 16 vCPUs (AMD EPYC).", "BoltzTraP2, band interpolation and Boltzmann transport (3 atoms, 12 bands, 177 irreducible k-points): 21 s on 4 vCPUs (AMD EPYC).", "BoltzTraP2, band interpolation and search for valleys (3 atoms, 12 bands, 177 irreducible k-points): 13 s on 4 vCPUs (AMD EPYC).", "Together these used 31 vCPU-minutes."]}}